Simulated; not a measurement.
{"formula": "PbInNpBr6", "space_group": "P-31c", "property": "band gap", "method": {"name": "HSE06, without phonons or spin–orbit coupling", "program": "dft", "known_error": "We have no test on such magnets, and in our tests on four magnetic dioxides of actinides HSE06 missed the measured gap by 0.3 eV on average."}, "notes": ["Spin–orbit coupling, which is left out, splits a partly filled f shell, and may change this gap markedly.", "The remaining notes are on the crystal's structure and ground state.", "A partly filled 5f shell has several states in r²SCAN, and a calculation can end in one that is up to 0.1 eV per atom above the lowest, with another gap and another ranking of the magnetic orders.", "The ground state's moments on neptunium are the spins alone, without the orbital moments that spin–orbit coupling brings. The real moments on neptunium, and their order, may be quite different, or they may vanish.", "r²SCAN puts the filled 5f levels of neptunium too high and the empty ones too low, so the real gap may be much wider than r²SCAN's, as it was by 1.5 to 2 eV in our tests of three dioxides.", "r²SCAN+rVV10 can choose the wrong magnetic order, or give one to a crystal that really has none."], "values": {"band_gap_eV": 3.47, "gap_type": "direct", "valence_top_at": "Γ", "conduction_bottom_at": "Γ", "least_direct_gap_eV": 3.47, "band_gap_with_spin_orbit_eV": null}, "structure": {"cell": {"a": 7.604, "c": 13.546}, "sites": [["Pb", "2c", "1/3", "2/3", 0.25], ["In", "2b", 0, 0, 0], ["Np", "2d", "2/3", "1/3", 0.25], ["Br", "12i", 0.0126, 0.3703, 0.625]], "relaxed_in": "r²SCAN+rVV10", "starting_structure": "a calculated one from the Alexandria database"}, "ground_state": {"method": "r²SCAN+rVV10", "program": "dft", "energy_above_hull_meV_per_atom": 71, "band_gap_eV": 1.86, "band_gap_with_spin_orbit_eV": 1.64, "magnetic_order": "antiferromagnetic"}, "notes_on_the_results": {"notes": ["HSE06 with spin–orbit coupling isn't set up here for magnets. The change that the coupling makes in r²SCAN+rVV10 would leave a gap of 3.25 eV, but what it does to this partly filled shell there needn't hold in HSE06."]}, "run_times": {"this_property": ["HSE06 single point with band energies (18 atoms, 12 k-points, bands at 2 k-points, spin-polarised): 7.8 min on 16 vCPUs (Intel Xeon).", "HSE06 single point with band energies (18 atoms, 12 k-points, bands at 2 k-points, spin-polarised): 6.1 min on 32 vCPUs (Intel Xeon).", "PBEsol+U single point, 2 runs (18 atoms, 2×2×2 k-mesh, spin-polarised): 25 s to 1.7 min each on 4 vCPUs (Intel Xeon).", "PBEsol+U search for the lowest filling of the orbitals (18 atoms, 2×2×2 k-mesh, spin-polarised, light settings): 2.8 min on 4 vCPUs (Intel Xeon).", "Together these used 5.6 vCPU-hours."]}}